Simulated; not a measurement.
{"formula": "Ti3Cu2Zn", "space_group": "P2/m", "property": "electric field gradients and quadrupole couplings", "method": {"name": "r²SCAN", "program": "dft", "known_error": "In our tests on 74 crystals, none a known magnet or with a U, 83 quadrupole couplings lay typically 10% from the measured ones, but small ones can be far off, and in four salts with nearly degenerate d orbitals Fe's Mössbauer splittings were mostly 1.6 to 3 times too large."}, "notes": ["The gradients are for atoms at rest. Vzz is the tensor's principal value of largest size. A coupling is the size of eQVzz/h, for the isotope's tabulated quadrupole moment Q (Stone, IAEA, INDC(NDS)-0833, 2021). A site's number counts its element's sites in the structure's order.", "The gradients are those of the magnetic state, whose order, uneven filling of the orbitals or slight distortion can give a site a gradient or an asymmetry that the structure's symmetry forbids. Where it makes a site's atoms differ, the largest is given. An NQR line leaves out the hyperfine field of that order, which would split it.", "The remaining notes are on the crystal's structure and ground state.", "r²SCAN can give a metal moments that are too large, or that the real one lacks, and can choose the wrong order."], "caution": "Some of these results are doubtful; see the notes after them.", "structure": {"cell": {"a": 4.677, "b": 2.846, "c": 6.75, "beta": 102.66}, "sites": [["Ti", "1a", 0, 0, 0], ["Ti", "2m", 0.2524, 0, 0.6541], ["Cu", "2n", 0.2633, 0.5, 0.3266], ["Zn", "1e", 0.5, 0.5, 0]], "relaxed_in": "r²SCAN", "starting_structure": "a calculated one from the Alexandria database"}, "values": {"sites": {"Ti1": {"Vzz_1e21_V_per_m2": 1.07, "asymmetry": 0.88, "isotope": "49Ti", "quadrupole_coupling_size_MHz": 6.42, "highest_NQR_line_MHz": 1.26}, "Ti2": {"Vzz_1e21_V_per_m2": 0.62, "asymmetry": 0.25, "isotope": "49Ti", "quadrupole_coupling_size_MHz": 3.68, "highest_NQR_line_MHz": 0.784}, "Cu": {"Vzz_1e21_V_per_m2": -1.09, "asymmetry": 0.28, "Vzz_axis": "at 75° to its shortest bond (to Ti)", "isotope": "63Cu", "quadrupole_coupling_size_MHz": 5.77, "highest_NQR_line_MHz": 2.93}, "Zn": {"Vzz_1e21_V_per_m2": 3.92, "asymmetry": 0.88, "isotope": "67Zn", "quadrupole_coupling_size_MHz": 11.6, "highest_NQR_line_MHz": 3.12}}}, "ground_state": {"method": "r²SCAN", "program": "dft", "energy_above_hull_meV_per_atom": 32, "magnetic_order": "ferromagnetic"}, "notes_on_the_results": {"notes": ["By Löwdin's projections, Cu's d orbitals hold 9.66 electrons, and dxy + dx²−y² − (dxz + dyz)/2 − dz² is +0.01, with z along the axis of Vzz. These counts move charge from anions to cations, so they compare only between sites with like neighbours, and to about 0.03 electron. A positive imbalance makes Vzz more positive, but uneven p orbitals, which aren't counted, often outweigh it.", "At Ti1, Ti2 and Zn, a coarser mesh of k-points may change the gradient by up to a quarter, or by 0.04 × 10²¹ V/m² where it is small.", "Where the asymmetry is near 1, Vzz's sign and axis say little.", "The remaining notes are on the crystal's structure and ground state.", "The crystal's relaxation began in space group Cmmm with 6 atoms in the primitive cell, and didn't keep that symmetry."]}, "run_times": {"this_property": ["r²SCAN single point with electric field gradients, 2 runs (12 atoms, spin-polarised): 60 s (1,050 k-points) and 2.1 min (480 k-points) on 16 vCPUs.", "r²SCAN single point (12 atoms, 480 k-points, spin-polarised): 43 s on 16 vCPUs (AMD EPYC).", "Together these used 62 vCPU-minutes."]}}